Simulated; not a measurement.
{"formula": "RbCdInCl6", "space_group": "P312", "property": "band gap", "method": {"name": "HSE06, without phonons or spin–orbit coupling, but for the values that name the coupling", "program": "dft"}, "notes": ["HSE06's band edges were sought on its k-mesh, at points where the ground state's bands lie at or near their edges, and where its own levels pointed to a narrower gap. So a place that symmetry doesn't fix is usually taken from those bands, and is only rough.", "Coordinates of k are in the reciprocal axes of the conventional cell."], "values": {"band_gap_eV": 5.06, "gap_type": "indirect, but nearly direct", "valence_top_at": "near k = (0, 0, 0.22)", "conduction_bottom_at": "Γ", "least_direct_gap_eV": 5.07, "least_direct_gap_at": "Γ", "band_gap_with_spin_orbit_eV": 5.04}, "structure": {"cell": {"a": 6.677, "c": 7.128}, "sites": [["Rb", "1a", 0, 0, 0], ["Cd", "1d", "1/3", "2/3", 0.5], ["In", "1f", "2/3", "1/3", 0.5], ["Cl", "6l", 0.3749, 0.0111, 0.7067]], "relaxed_in": "r²SCAN+rVV10", "starting_structure": "a calculated one from the Alexandria database"}, "ground_state": {"method": "r²SCAN+rVV10", "program": "dft", "energy_above_hull_meV_per_atom": 15, "band_gap_eV": 4.25, "magnetic_order": "none"}, "notes_on_the_results": {"notes": ["At their nearest, the two edges' k-points lie 0.20 Å⁻¹ apart.", "The gap with spin–orbit coupling is HSE06's, less the 0.02 eV that the coupling takes from the gap in r²SCAN on this structure."], "on_the_method": {"known_error": "In our tests on ten ionic halides to which it gave 4 to 6 eV, HSE06 was 1.1 to 2.6 eV narrower than the measured band gap."}}, "run_times": {"this_property": ["HSE06 single point with band energies (9 atoms, 3×3×3 k-mesh, bands at 7 k-points): 24 s on 16 vCPUs (Intel Xeon).", "r²SCAN single point, 2 runs (9 atoms): 9 s (150 k-points) and 13 s (4×4×4 k-mesh) on 4 vCPUs.", "r²SCAN single point with band energies, 2 runs (9 atoms, 4×4×4 k-mesh): 9 s (bands at 21 k-points) and 25 s (bands at 35 k-points) on 4 vCPUs.", "r²SCAN+SOC single point with band energies (9 atoms, 4×4×4 k-mesh, with a search for the band edges over many further k-points): 22 s on 16 vCPUs (Intel Xeon).", "Together these used 16 vCPU-minutes.", "Of these, the runs added for a study of the band edges with spin–orbit coupling (methods run: r²SCAN, r²SCAN+SOC) used 9.6 vCPU-minutes.", "A calculation may also rest on runs that weren't added for it."]}}